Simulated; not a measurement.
{"formula": "AlNb4Te4", "space_group": "Pbam", "property": "relaxed structure and formation energy", "method": {"name": "r²SCAN+rVV10", "program": "dft", "known_error": "On crystals of molecules or chains in our tests, it missed measured formation enthalpies by 0.07 eV per atom and volumes by 3% on average. Its competing phases and elements may have used any of our builds. Put on one zero, their energies agreed within 0.13 meV per atom in nine of ten, but about one magnetic run in fifty ended in another state."}, "notes": ["A learned potential took the relaxation's first steps, and DFT finished it. No distortion of lower symmetry was looked for, except any that an order of spins or orbitals brings, so the crystal may be unstable against one.", "The values with spin–orbit coupling rest on a further run, with no atom moved. All the others leave it out.", "The hull is built from a list of measured and predicted phases of these elements, in the same method. Most of those were relaxed by a learned potential and then loosely by DFT, which in a few left the potential's cell as it was.", "In our tests the cohesive energies of 22 transition metals missed by 0.4 eV per atom on average, and a compound carries its elements' errors in proportion.", "The states at the Fermi level are averaged over about 0.1 eV.", "A label such as Nb1 counts that element's sites, in the structure's order.", "The formation energy is relative to fcc Al, bcc Nb and trigonal Te.", "Our list of phases has no other structure of this formula, so none was compared."], "values": {"formation_energy_eV_per_atom": -0.542, "energy_above_hull_meV_per_atom": 0, "cohesive_energy_eV_per_atom": 5.08, "band_gap_eV": 0.0, "states_at_fermi_level_per_eV_per_atom": 0.7, "unenhanced_sommerfeld_coefficient_mJ_per_K2_per_mol_of_atoms": 1.64, "density_g_per_cm3": 6.36, "volume_Å3_per_atom": 26.35, "magnetic_order": "none", "formation_energy_with_spin_orbit_eV_per_atom": -0.541, "band_gap_with_spin_orbit_eV": 0.0, "states_at_fermi_level_with_spin_orbit_per_eV_per_atom": 0.66, "dimensions_of_bonding": 1, "is_polar": false, "nearest_neighbours_Å": {"Al–Al": 2.43, "Al–Nb": 2.67, "Nb–Te": 2.83}, "neighbours": {"Al": "2 Al at 2.43 and 2.44 Å and 8 Nb (2 at 2.67, 4 at 2.69 and 2 at 2.70 Å)", "Nb1, Nb2, Nb3 and Nb4": "2 Al at 2.67 to 2.70 Å, 4 Te at 2.83 to 2.93 Å and 6 Nb at 3.02 to 3.46 Å", "Te1, Te3 and Te4": "4 Nb at 2.83 to 2.91 Å", "Te2": "4 Nb (2 at 2.85 and 2 at 2.93 Å)"}, "lowest_mixture_of_other_formulas": [{"formula": "Nb3Te4", "space_group": "P6_3/m", "share_of_atoms": 0.778, "formation_energy_eV_per_atom": -0.561, "structure_is_from": "the Materials Project"}, {"formula": "Nb2Al", "space_group": "P4_2/mnm", "share_of_atoms": 0.133, "formation_energy_eV_per_atom": -0.342, "structure_is_from": "the Materials Project"}, {"formula": "NbAl3", "space_group": "I4/mmm", "share_of_atoms": 0.089, "formation_energy_eV_per_atom": -0.476, "structure_is_from": "the Materials Project"}], "energy_above_that_mixture_meV_per_atom": -17}, "structure": {"cell": {"a": 10.647, "b": 18.284, "c": 4.873}, "sites": [["Al", "4e", 0, 0, 0.2502], ["Nb", "4g", 0.0657, 0.1252, 0], ["Nb", "4g", 0.218, 0.9667, 0], ["Nb", "4h", 0.1081, 0.886, 0.5], ["Nb", "4h", 0.1973, 0.0645, 0.5], ["Te", "4g", 0.1781, 0.8135, 0], ["Te", "4g", 0.168, 0.6075, 0], ["Te", "4h", 0.1006, 0.2096, 0.5], ["Te", "4h", 0.1415, 0.4397, 0.5]], "relaxed_in": "r²SCAN+rVV10", "before_relaxation": {"source": "a guess, made by putting other elements into another crystal's structure, and relaxing or resizing it with learned potentials", "space_group": "Pbam", "cell": {"a": 11.165, "b": 19.29, "c": 4.915}, "sites": [["Al", "4e", 0, 0, 0.2501], ["Nb", "4g", 0.0632, 0.1183, 0], ["Nb", "4g", 0.2048, 0.9634, 0], ["Nb", "4h", 0.0998, 0.8904, 0.5], ["Nb", "4h", 0.1895, 0.058, 0.5], ["Te", "4g", 0.1658, 0.8178, 0], ["Te", "4g", 0.1845, 0.5964, 0], ["Te", "4h", 0.1051, 0.1971, 0.5], ["Te", "4h", 0.1593, 0.439, 0.5]]}}, "notes_on_the_results": {"notes": ["Through its 4 Te, each Nb shares edges with 4 Nb, and corners with 4 Nb (Nb–Te–Nb 71 to 116°). That count leaves out Al.", "The strongest bonds, judged by their lengths, form chains, and the shortest contact between those is Te–Te at 3.73 Å.", "The relaxed crystal is itself among the listed phases, one built by analogy with a form of Nb₄SiTe₄.", "No lower state came from starting with parallel or opposed spins. The first, coarse run had moments, which died in the relaxation."]}, "run_times": {"relaxation_and_ground_state": ["The learned potential PET-MAD, first guess at the structure, which DFT may not use (36 atoms): 16 s on 4 vCPUs (AMD EPYC).", "r²SCAN+rVV10 single point, 15 runs: from 13 s (36 atoms, 36 k-points, light settings) to 64 s (36 atoms, 36 k-points, spin-polarised, light settings) on 16 vCPUs (Intel Xeon), summing to 12 min.", "r²SCAN+rVV10 relaxation, 3 runs (36 atoms): from 83 s (96 k-points, 6 steps) to 3.2 min (42 k-points, spin-polarised, 9 steps) on 16 vCPUs (Intel Xeon), summing to 7.6 min.", "r²SCAN+rVV10 single point with band energies (36 atoms, 60 k-points, bands at 81 k-points): 81 s on 16 vCPUs (Intel Xeon).", "r²SCAN+rVV10 single point with density of states (36 atoms, 24 k-points, 192-point k-mesh for the density of states): 45 s on 16 vCPUs (Intel Xeon).", "r²SCAN+rVV10+SOC single point with density of states (36 atoms, 24 k-points, 192-point k-mesh for the density of states): 2.8 min on 16 vCPUs (AMD EPYC).", "Together these used 6.5 vCPU-hours."]}}